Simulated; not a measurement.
{"material": "Ce(001) on KBr(110) (rock salt structure)", "family": "metal films on oxides and halides", "design": {"metal": "Ce(001)", "substrate": "KBr(110)"}, "interface": "Ce(001) on KBr(110) (rock salt structure)", "metal_structure": "fcc", "model": "A clean film on a clean face, at 0 K. It is strained to a common cell with at least six of its atoms to a layer, and never to a smaller one or a multiple of that, even where the two lattices match, so it usually meets the face at many different sites. The work of adhesion is the work to part them, or twice the metal's surface energy if that is less. The contact angle follows from it by the Young–Dupré equation.", "method": "r²SCAN+rVV10 with PAW at 450 eV, in the DFT code. The learned potential PET-MAD searched for the face's reconstruction and the film's placing, and DFT relaxed the lowest that it found, with the ceramic's lower half held and the film's outer layers rigid. There is no dipole correction. Each material's crystal and surface energy, and an insulator's band edges, were calculated once beforehand, and aren't among this design's timed runs.", "check_against_measurements": {"summary": "The work of adhesion was compared with published wetting, mostly read at second hand (Harding 1970, Ogino 1973, Li 1992, Gladkikh 2015, and others). Nearly all is of liquid drops, whose works were divided by 0.78, the median ratio of the liquids' measured tensions to the calculated surface energies. On 46 pairs, changes were 0.73 J/m² off, against 0.84 for predicting none, but changes of substrate alone were no better than predicting none, and Fe, Co and Ni on silica came out about 1 J/m² too low. So the least change is supported only for a change of metal. A single contact angle, fitted to all pairs, does better, at 0.60. Pairs that reacted in the laboratory were left out, though some are allowed here, such as Ti on MgO. The angle was not scored, and the height and the barrier are unchecked. Three pairs that were found later, on Y₂O₃ and BaTiO₃, were missed by 0.4 to 0.6 J/m², and leave those figures nearly as they are. Only 16 of the listed crystals were compared, so the rest are unchecked, as are films of Sb, Bi and compounds.", "properties": {"work of adhesion": {"bar": "missed, with an error in a change of 0.73 J/m² where at most 0.45 was allowed, and 73% of signs right where 80% were needed", "least_change_taken_as_resolved": "0.8 J/m²"}}, "failed": {"a work of adhesion's change between two substrates": "an error in a change of 0.68 J/m², against a bar of 0.45 and 0.60 for predicting no change"}}, "caution": "Some of these results are doubtful; see the notes after them.", "work_of_adhesion_J_per_m2": 0.36, "work_to_part_J_per_m2": 0.36, "work_to_part_before_sides_relax_J_per_m2": 0.59, "work_to_part_by_PET_MAD_J_per_m2": 0.34, "given_back_as_sides_relax_J_per_m2": {"film": 0.22, "ceramic": 0.01}, "contact_angle_degrees": 139, "metal_surface_energy_J_per_m2": 1.46, "ceramic_surface_energy_mean_of_both_faces_J_per_m2": 0.32, "in_the_top_angstrom_of_a_cell_of_the_bare_face": "1 Br and 1 K", "area_angstrom2": 60.4, "film_principal_strains": [0.0003, -0.0569], "angle_as_laid_between_film_shortest_in_plane_bond_and_face_shortest_repeat_degrees": 43.3, "k_mesh": [6, 2, 1], "electron_barrier_with_HSE06_edges_eV": 1.0, "ceramic_HSE06_gap_on_its_mesh_eV": 5.69, "barrier_range_over_the_middle_atoms_eV": 0.56, "barrier_definition": "The bulk's HSE06 conduction edge, lined up on the electrostatic potential at the slab's middle atoms, less the slab's r²SCAN+rVV10 Fermi level. The range is the span of those atoms' line-ups. That span is between single sites of a thin, relaxed slab, and isn't the mean's error. In 173 test designs the innermost atoms alone moved the mean by at most about 0.25 eV.", "bulk_HSE06_and_r2SCAN_edges_seconds_on_16_CPUs": 6, "crystals": ["KBr is indexed in Fm-3m, with a = 6.537 Å, as DFT relaxed it. It started from the Crystallography Open Database's entry 9008650, which PET-MAD relaxed first."], "structure_relaxed_by_PET_MAD": {"cell_angstrom": [[4.622, 0.0, 0.0], [0.0, 13.073, 0.0], [0.0, 0.0, 28.498]], "elements": ["Br", "Br", "K", "K", "Br", "Br", "K", "K", "Br", "Br", "K", "K", "Br", "Br", "K", "K", "Ce", "Ce", "Ce", "Ce", "Ce", "Ce", "Ce", "Ce", "Ce", "Ce", "Ce", "Ce", "Ce", "Ce", "Ce", "Ce", "Ce", "Ce", "Ce", "Ce", "Ce", "Ce", "Ce", "Ce"], "positions_angstrom": [[0.005, 3.266, 5.5], [0.005, 9.803, 5.5], [4.619, 13.068, 5.529], [4.619, 6.532, 5.529], [2.311, 0.0, 7.754], [2.311, 6.537, 7.754], [2.311, 3.268, 7.754], [2.311, 9.805, 7.754], [-0.026, 3.267, 10.135], [-0.03, 9.804, 10.146], [-0.012, -0.004, 10.1], [-0.006, 6.538, 10.098], [2.272, 13.075, 12.573], [2.295, 6.531, 12.564], [2.272, 3.266, 12.345], [2.27, 9.796, 12.37], [4.369, 13.792, 15.176], [6.691, 12.354, 15.726], [4.356, 18.903, 15.178], [6.645, 16.341, 16.34], [4.37, 22.86, 16.084], [6.691, 20.335, 15.736], [6.681, 14.014, 17.862], [4.371, 11.816, 17.975], [6.678, 18.647, 17.859], [4.367, 16.334, 18.003], [6.683, 22.891, 18.16], [4.376, 20.85, 17.98], [4.354, 14.146, 20.687], [6.666, 11.967, 20.687], [4.354, 18.504, 20.687], [6.666, 16.325, 20.687], [4.354, 22.861, 20.687], [6.666, 20.682, 20.687], [6.666, 14.146, 22.998], [4.354, 11.967, 22.998], [6.666, 18.504, 22.998], [4.354, 16.325, 22.998], [6.666, 22.861, 22.998], [4.354, 20.682, 22.998]]}, "structure_relaxed_by_DFT": {"cell_angstrom": [[4.622, 0.0, 0.0], [0.0, 13.073, 0.0], [0.0, 0.0, 28.498]], "elements": ["Br", "Br", "K", "K", "Br", "Br", "K", "K", "Br", "Br", "K", "K", "Br", "Br", "K", "K", "Ce", "Ce", "Ce", "Ce", "Ce", "Ce", "Ce", "Ce", "Ce", "Ce", "Ce", "Ce", "Ce", "Ce", "Ce", "Ce", "Ce", "Ce", "Ce", "Ce", "Ce", "Ce", "Ce", "Ce"], "positions_angstrom": [[0.005, 3.266, 5.5], [0.005, 9.803, 5.5], [4.619, 13.068, 5.529], [4.619, 6.532, 5.529], [2.311, 0.0, 7.754], [2.311, 6.537, 7.754], [2.311, 3.268, 7.754], [2.311, 9.805, 7.754], [-0.021, 3.271, 10.091], [-0.003, 9.808, 10.08], [-0.009, -0.001, 10.148], [-0.01, 6.544, 10.148], [2.292, 13.102, 12.563], [2.289, 6.524, 12.562], [2.275, 3.277, 12.331], [2.303, 9.813, 12.314], [4.325, 13.661, 15.186], [6.599, 12.105, 15.684], [4.324, 19.061, 15.19], [6.54, 16.363, 16.228], [4.414, 22.901, 15.798], [6.597, 20.626, 15.677], [6.72, 14.194, 18.056], [4.382, 12.045, 18.034], [6.721, 18.528, 18.052], [4.406, 16.36, 17.97], [6.732, 22.909, 18.068], [4.381, 20.672, 18.022], [4.376, 14.184, 20.449], [6.687, 12.006, 20.449], [4.376, 18.542, 20.449], [6.687, 16.363, 20.449], [4.376, 22.9, 20.449], [6.687, 20.721, 20.449], [6.687, 14.184, 22.76], [4.376, 12.006, 22.76], [6.687, 18.542, 22.76], [4.376, 16.363, 22.76], [6.687, 22.9, 22.76], [4.376, 20.721, 22.76]]}, "notes_on_the_results": {"known_limit": "The work to part is the strained film's, while the metal's surface energy is the unstrained one. The contact angle, the cap on the work of adhesion and any interface energy therefore mix the two, and may be biased where the strain changes the film's area by over 5%, as it does in this cell. The size of that bias wasn't calculated. "}, "run_times": ["search of a film's placings with PET-MAD (40 atoms): 30 s on 16 vCPUs (AMD EPYC).", "r²SCAN+rVV10 relaxation of a slab, 3 runs (24 to 40 atoms): 2,046 to 3,666 s each on 16 vCPUs (AMD EPYC, Intel Xeon).", "r²SCAN+rVV10 relaxation of a slab, 2 runs (16 atoms): 27 to 38 s each on 16 vCPUs (AMD EPYC, Intel Xeon).", "r²SCAN+rVV10 levels of a slab (40 atoms): 284 s on 16 vCPUs (AMD EPYC)."]}